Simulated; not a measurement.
{"property": "capture of carriers at a defect's level", "host": "β-Ga₂O₃", "formula": "Ga2O3", "space_group": "C2/m", "defect": "Ca on a site of Ga next to Li on a site of Ga", "symbol": "Ca_Ga–Li_Ga", "level": "(-2/-3)", "lies_on": "site 1 of Ga's 2 kinds (4 O at a mean 1.84 Å in the crystal) and site 2 of Ga's 2 kinds (6 O at a mean 2.00 Å in the crystal)", "method": "Every value is calculated by DFT, and not measured, in our plane-wave PAW DFT code. Each is under its method's name: the screened hybrid HSE06; DD-r²SCAN, which is r²SCAN with a share of 1/ε∞ = 0.265 of unscreened exact exchange; the middle-range hybrid HISS; or plain r²SCAN, whose gap is too narrow. The cell has 170 sites, on r²SCAN's lattice, with one mean-value k-point and smooth cutoffs centred on 510 eV (HSE06 and HISS) and 540 eV (DD-r²SCAN and r²SCAN). Each charge's start came from a search of many sites, shapes and spins in r²SCAN and HSE06, on an earlier build. HSE06 relaxed those starts. To find two states that a downhill path joins, one charge's structure is then given the other charge and relaxed. Each method relaxed both states at those spins, and followed each along the line through the minima, with closed shells kept unpolarised. Lower electronic states were searched for at both minima's structures, and not at the other points. The points take a looser SCF tolerance than the default, which moved a test's energy by under 0.2 meV. Where the carrier leaves its orbital on the defect, the difference of the two curves is extended as a straight line. Levels have Kumagai and Oba's correction (Phys. Rev. B 89, 195205), and count from that method's own band edges. The ions beyond the cell are added, as a second vibration that a point charge displaces, to the relaxation energies, Huang–Rhys factors, light, barriers and cross-sections. Cross-sections follow Alkauskas, Yan and Van de Walle (Phys. Rev. B 90, 075202), on each method's anharmonic curves. All take HSE06's electron–phonon coupling with the bands within 26 meV of the edge, uncorrected for the cell's charge, and a point charge's Sommerfeld factor at HSE06's harmonic mean mass. That analysis is by our own code. There is no spin–orbit coupling, dispersion term, vibrational entropy or narrowing of the gap by vibrations.", "lab_check": {"result": "This kind missed most of the marks that were set before it was compared with measurements. Only its levels passed. The figures are HSE06's, mostly for Si, Ge and GaN, and no gate oxide or silicon nitride was checked.", "levels": "Passed in HSE06 and DD-r²SCAN, and missed in the other two. 55 of 57 were found, and missed by 0.13 eV on average (10% of the gap), and by up to 0.67. DD-r²SCAN's missed by 0.13, HISS's by 0.18 and r²SCAN's by 0.28. Differences within a host missed by 0.14 eV, which is 90% of their mean size, though those over 0.2 eV had the right sign in 93% of pairs. The only three in oxides (Ga₂O₃ and ZnO) were all about 0.4 eV too shallow (34 to 71% of their depth). HSE06's gaps of GaN and AlN are 8% too narrow, and the other hybrids' 5 to 16% too wide. Oxides' gaps may be further off.", "relaxation_energies": "Missed. 20 were too large by 0.17 eV on average (53% of the measured mean), as an offset and not a factor, and the other hybrids' were larger still. In GaN about 0.07 eV of that comes from how the measured ones are defined. Changes within a host were good to 28%, and those over 0.1 eV had the right sign in 96% of pairs. Ten phonon energies were 37% too low, largely as they leave out the ions beyond the cell.", "light": "Missed. All 16 energies were too low, by 0.45 eV on average (17%; DD-r²SCAN's missed by 12% and HISS's by 11%) and by up to 1.3 in ZnO, though changes over 0.2 eV within a host all had the right sign. Ten widths in GaN were within 11% on average, but their order was unreliable.", "cross_sections": "Missed badly. 30 of 44 got a value. The 16 that release under three times their relaxation energy were off by a median factor of 10, and by up to 10⁵. The other 14 were off by a median factor of about 6,000, and by up to 10¹⁰ or more, nearly all too low, as were all 7 at attractive centres.", "barriers": "Missed. The cross-sections' own had a value for only 11, which missed by 0.02 eV on average, or as much as their size. Of the 16 classical barriers on the curves, 8 were under 0.1 eV, and the rest were 0.12 to 2.3 eV. So a high barrier or a small cross-section here doesn't show that the real capture is slow."}, "known_error": "A random sample, of 69 levels of 25 defects, was repeated in HSE06 in a cell about twice as large, at one k-point. In gaps over 2 eV the levels moved by 0.3% of the gap on average, the relaxation energies by 1.5% of their mean and the barriers by 5% of theirs. In narrower gaps those were 1.3%, 7% and 27%, the last mostly in a few cases. Cross-sections typically moved under twofold, but at worst by over 10⁵ (in Ge). By the later, fuller set of those repeats, about one in nine distances between the minima, and one in seven Huang–Rhys factors, moved by 10% or more. Searching 26 crossings in all coordinates changed their barriers by about 20% of their mean, and lowered 5 by over 0.1 eV. In a small cell, VASP's HSE06 repeated 172 sums of the two relaxation energies to 0.3% of their mean in the wider gaps, and to 0.5% in the narrower. In one more it ended in another electronic state, and was 55% higher. A barrier that rests on an extended curve is rough. Searching 61 defects again, with three times the random moves, found a lower state at 7 of their 183 stable charges (4%).", "definitions": "Q is the mass-weighted distance along the straight line from the higher charge's minimum (x = 0) to the lower's (x = 1). A charge's relaxation energy is its energy at the other's structure above its own minimum. Its phonon energy is from the cell's curvature along Q about that minimum, and its Huang–Rhys factor counts the phonons in its relaxation. A barrier on the curves is the least classical energy at which the two states meet, with the carrier at its band's edge. Tunnelling or a crossing off the line can make a real activation energy far lower, and a repulsive centre's field adds to it. Marcus's is (released − λ)²/4λ, for the mean relaxation energy λ, where the two are within twofold. A capture is inverted if it releases more than the final charge's relaxation energy. Light's energies are vertical ones, between the level and that band's edge. They're given where they lie in the gap and both charges keep the carrier on the defect, and don't show that it glows. A width is at half height, for a Gaussian. It takes one vibration along the line for all those in the cell, and so is narrower than they would give wherever soft and stiff ones both take part. A cross-section is for direct capture by many phonons alone, into one final structure, and is the coefficient over √(3kT/m), with the density-of-states mass. It leaves out capture through excited or hydrogen-like states, other vibrations, Auger capture and light, so a real one can be far larger. The carrier is taken to be in its band, though many oxides trap holes by themselves. A host's atom between the sites, with an empty site beside it, has sometimes just swung aside by about 1 Å, with its bonds whole. A small v is a vacancy.", "notes_with_values_in_HSE06_unless_they_name_another_method": ["In this host HSE06 traps a hole with no defect, about 0.24 eV from its band's edge. So a defect binds one only by as much as its level is deeper than that.", "Some of these results are doubtful; see the notes after them."], "band_gap_eV": {"HSE06": 4.21, "DD-r²SCAN": 5.54, "HISS": 5.39, "r²SCAN": 3.02}, "level_above_valence_band_eV": {"HSE06": 2.0, "DD-r²SCAN": 2.84, "HISS": 2.67, "r²SCAN": 1.23}, "distance_between_the_minima_u½Å": {"HSE06": 2.64, "DD-r²SCAN": 2.71, "HISS": 2.79, "r²SCAN": 1.36}, "longest_move_of_an_atom_Å": {"HSE06": 0.2, "DD-r²SCAN": 0.21, "HISS": 0.22, "r²SCAN": 0.07}, "part_of_each_relaxation_energy_from_ions_beyond_the_cell_eV": 0.3, "states": [{"charge": -2, "net_spin_μB": 1, "structure_in_HSE06": "One Ca lies on a 6-fold site of Ga, with 6 O at 2.20 to 2.33 Å. One Li lies on a 4-fold site of Ga, with 4 O at 1.82 to 2.09 Å. Those two atoms are 3.24 Å apart.", "relaxation_energy_eV": {"HSE06": 0.99, "DD-r²SCAN": 1.36, "HISS": 1.48, "r²SCAN": 0.5}, "phonon_energy_meV": {"HSE06": 34, "DD-r²SCAN": 35, "HISS": 35, "r²SCAN": 32}, "Huang_Rhys_factor": {"HSE06": 24.0, "DD-r²SCAN": 34.0, "HISS": 37.0, "r²SCAN": 10.0}}, {"charge": -3, "net_spin_μB": 0, "structure_in_HSE06": "One Ca lies on a 6-fold site of Ga, with 6 O at 2.19 to 2.36 Å. One Li lies on a 4-fold site of Ga, with 4 O at 1.86 to 1.95 Å. Those two atoms are 3.18 Å apart.", "relaxation_energy_eV": {"HSE06": 1.38, "DD-r²SCAN": 1.48, "HISS": 1.54, "r²SCAN": 0.6}, "phonon_energy_meV": {"HSE06": 38, "DD-r²SCAN": 39, "HISS": 39, "r²SCAN": 37}, "Huang_Rhys_factor": {"HSE06": 32.0, "DD-r²SCAN": 34.0, "HISS": 36.0, "r²SCAN": 12.0}}], "electron_capture": {"reaction": "Ca_Ga–Li_Ga(-2) + e⁻ → Ca_Ga–Li_Ga(-3)", "centre": "repulsive", "energy_released_eV": {"HSE06": 2.21, "DD-r²SCAN": 2.7, "HISS": 2.72, "r²SCAN": 1.79}, "Marcus's_barrier_eV": {"HSE06": 0.22, "DD-r²SCAN": 0.29, "HISS": 0.24, "r²SCAN": 0.7}, "emitted_light_eV": {"HSE06": 0.83, "DD-r²SCAN": 1.22, "HISS": 1.17, "r²SCAN": 1.19}, "its_width_at_0_K_eV": {"HSE06": 0.58, "DD-r²SCAN": 0.6, "HISS": 0.61, "r²SCAN": 0.45}, "absorbed_light_that_frees_the_carrier_eV": {"HSE06": 3.19, "DD-r²SCAN": 4.06, "HISS": 4.2, "r²SCAN": 2.3}, "direct_multiphonon_cross_section_at_300_K_cm²": {"HSE06": 1.6e-21, "DD-r²SCAN": 7.7e-23, "HISS": 1.4e-22, "r²SCAN": 3.3e-24}, "its_range_among_the_hybrids_in_decades": 1.3, "in_HSE06": {"coupling_eV_per_u½Å": 0.0089, "coupling_taken_at": "Ca_Ga–Li_Ga(-2)", "Sommerfeld_factor_at_300_K": 0.0013, "coefficient_at_300_K_cm³_per_s": 3.7e-14, "cross_section_cm²": {"150 K": 7.4e-23, "450 K": 8.9e-21}, "its_activation_energy_near_300_K_eV": 0.11}}, "hole_capture": {"reaction": "Ca_Ga–Li_Ga(-3) + h⁺ → Ca_Ga–Li_Ga(-2)", "centre": "attractive", "energy_released_eV": {"HSE06": 2.0, "DD-r²SCAN": 2.84, "HISS": 2.67, "r²SCAN": 1.23}, "barrier_rests_on_an_extended_curve_in": "HSE06, DD-r²SCAN, HISS and r²SCAN", "barrier_on_the_curves_eV": {"HSE06": "0.1 to 0.3, by where the extension begins"}, "Marcus's_barrier_eV": {"HSE06": 0.14, "DD-r²SCAN": 0.35, "HISS": 0.22, "r²SCAN": 0.21}, "emitted_light_eV": {"HSE06": 1.01, "DD-r²SCAN": 1.48, "HISS": 1.19, "r²SCAN": 0.72}, "its_width_at_0_K_eV": {"HISS": 0.58, "r²SCAN": 0.4}, "absorbed_light_that_frees_the_carrier_eV": {"HSE06": 3.38, "DD-r²SCAN": 4.32, "HISS": 4.22, "r²SCAN": 1.83}, "doubts_on_the_cross_section": "An attractive centre often captures much faster through its hydrogen-like states.", "direct_multiphonon_cross_section_at_300_K_cm²": {"DD-r²SCAN": 7.5e-17, "HISS": 1.2e-15, "r²SCAN": 2.1e-15}, "its_range_among_the_hybrids_in_decades": 1.2, "in_HSE06": {"coupling_eV_per_u½Å": 0.022, "coupling_taken_at": "Ca_Ga–Li_Ga(-2)", "Sommerfeld_factor_at_300_K": 84.0}}, "agreement_between_methods": {"the_level_lies": {"in the gap's lower half": "HSE06, HISS and r²SCAN", "in the gap's upper half": "DD-r²SCAN"}, "the_lower_barrier_on_the_curves_is": {"the electron's": "DD-r²SCAN and HISS", "the hole's": "r²SCAN"}, "the_electron's_capture_is": {"inverted": "HSE06, DD-r²SCAN, HISS and r²SCAN"}, "the_hole's_capture_is": {"inverted": "HSE06, DD-r²SCAN, HISS and r²SCAN"}, "range_of_λ_among_the_hybrids_as_percent_of_its_mean": 24}, "atoms_in_HSE06": {"orbital_that_takes_the_carrier": "By Löwdin's projections at x = 0.5 and one k-point, which can make like atoms differ, it has 75% on O4 (mostly p), and 2% on the half of the atoms that is furthest from the defect.", "bonds_and_near_distances_that_change_most_Å_from_-2_to_-3": ["O11–Ga2 2.023 → 2.197", "Ga1–O10 2.026 → 2.196", "O4–Ga2 2.013 → 1.847", "Ga1–O4 2.013 → 1.846", "O4–Li1 2.091 → 1.947", "O3–Li1 1.829 → 1.929"], "columns": "atom | place at x = 0, in Å from the defect's middle | move to x = 1, in Å | moments at x = 0 and 1, in μB | Bader charges likewise", "nearest_atoms": ["Ca1 | -1.61 0.00 0.13 | 0.06 0.00 -0.06 | 0.00 0.00 | 1.58 1.58", "Li1 | 1.61 0.00 -0.13 | -0.01 0.00 -0.20 | 0.01 0.00 | 0.88 0.89", "O1 | 2.58 -1.54 -0.12 | 0.01 -0.01 0.03 | 0.02 0.00 | -1.36 -1.37", "O2 | 2.58 1.54 -0.12 | 0.01 0.01 0.03 | 0.02 0.00 | -1.36 -1.37", "O3 | 0.33 0.00 1.17 | 0.03 0.00 -0.03 | 0.00 0.00 | -1.40 -1.40", "O4 | 1.12 0.01 -2.17 | -0.10 0.00 -0.03 | 0.85 0.00 | -0.78 -1.37", "O5 | -1.23 -1.79 -1.09 | -0.03 -0.04 -0.01 | 0.01 0.00 | -1.37 -1.37", "O6 | -3.79 -0.01 -0.17 | 0.03 0.00 0.01 | 0.00 0.00 | -1.36 -1.36", "O7 | -1.23 1.78 -1.09 | -0.03 0.04 -0.01 | 0.01 0.00 | -1.36 -1.37", "O8 | -1.85 1.72 1.69 | 0.01 -0.01 -0.02 | 0.00 0.00 | -1.36 -1.37", "O9 | -1.85 -1.72 1.69 | 0.01 0.01 -0.02 | 0.00 0.00 | -1.36 -1.36", "Ga1 | 1.43 -1.57 -3.37 | -0.05 0.10 0.14 | 0.01 0.00 | 2.04 2.02", "Ga2 | 1.44 1.58 -3.38 | -0.05 -0.10 0.14 | 0.01 0.00 | 2.04 2.02", "O10 | 1.58 -3.04 -4.76 | -0.01 -0.02 0.02 | 0.00 0.00 | -1.35 -1.35", "O11 | 1.58 3.05 -4.77 | -0.01 0.02 0.01 | 0.00 0.00 | -1.35 -1.35"]}, "curves_in_HSE06": {"columns": "x | Q in u½Å | the cell's energy in eV above its own minimum, of Ca_Ga–Li_Ga(-2) | of Ca_Ga–Li_Ga(-3). Brackets mark a point that the curve leaves out, as one charge's electrons are changing their state there or before it, and a dash one that wasn't obtained.", "points": ["-1.61 | -4.24 | 2.619 | 6.566", "-1.19 | -3.15 | 1.409 | 4.756", "-0.79 | -2.08 | 0.604 | 3.243", "-0.39 | -1.02 | 0.145 | 2.014", "0.00 | 0.00 | 0.000 | 1.082", "0.25 | 0.66 | 0.059 | 0.624", "0.50 | 1.32 | 0.229 | 0.285", "0.75 | 1.98 | 0.475 | 0.073", "1.00 | 2.64 | (0.690) | 0.000", "1.35 | 3.55 | (0.962) | 0.152", "1.69 | 4.45 | (1.476) | 0.616", "2.02 | 5.32 | – | 1.417", "2.36 | 6.21 | – | 2.620"]}, "host_crystal": {"primitive_cell_Å": ["0.0000 3.0398 0.0000", "-1.3888 0.0000 5.6410", "6.1283 -1.5199 0.0022"], "supercell_matrix": [[-2, -2, -1], [-4, 1, 0], [1, -1, -2]], "nearest_image_Å": 12.6, "means_over_directions_in_r²SCAN": {"optical_permittivity": 3.78, "static_permittivity": 11.0, "mean_longitudinal_optical_phonon_meV": 80}, "masses_of_one_band_and_valley_in_HSE06": {"electron": {"density_of_states": 0.27, "harmonic_mean": 0.27}, "hole": {"density_of_states": 3.7, "harmonic_mean": 3.6}}}, "notes_on_the_results": {"notes_with_values_in_HSE06_unless_they_name_another_method": ["This Ca_Ga–Li_Ga(-2) lies 0.58 eV above the lowest that was found at that charge, and so is metastable. The level between the two charges' lowest states is at 2.59 eV from the valence band's edge.", "In the search for starts this pair at -3 lay above its separated parts at every Fermi level, so there it isn't bound, and would last only while they can't move.", "In HSE06 and DD-r²SCAN the carrier changes its orbital on the defect between the minima. The curves keep to one orbital, so barriers beyond that change are less sure."]}, "run_times": ["HSE06 relaxation and search for lower electronic states in our DFT code, 4 runs (170 atoms): 22 to 42 s each on one H100.", "HSE06 in our DFT code: both charges' relaxations, the points of both curves, and the searches for lower electronic states (170 atoms): 215 s on one H100.", "HSE06 relaxation of the perfect supercell, and band edges in the primitive cell, in our DFT code (170 atoms): 19 s on one H200.", "HSE06 electron–phonon couplings with the band edges in our DFT code (170 atoms): 169 s on one H100.", "DD-r²SCAN in our DFT code: both charges' relaxations, the points of both curves, and the searches for lower electronic states (170 atoms): 286 s on one H100.", "DD-r²SCAN relaxation of the perfect supercell, and band edges in the primitive cell, in our DFT code (170 atoms): 17 s on one H200.", "HISS in our DFT code: both charges' relaxations, the points of both curves, and the searches for lower electronic states (170 atoms): 358 s on one H100.", "HISS relaxation of the perfect supercell, and band edges in the primitive cell, in our DFT code (170 atoms): 51 s on one H200.", "r²SCAN in our DFT code: both charges' relaxations, the points of both curves, and the searches for lower electronic states (170 atoms): 1,293 s on 32 vCPUs (AMD EPYC 9755).", "r²SCAN relaxation of the perfect supercell, and band edges in the primitive cell, in our DFT code (170 atoms): 20 s on 32 vCPUs (AMD EPYC)."]}